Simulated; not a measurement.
{"formula": "CaLaMgAg", "space_group": "P4mm", "property": "plasma frequency and Fermi velocity", "method": {"name": "r²SCAN", "program": "The DFT code and BoltzTraP2 26.3.1", "known_error": "In our tests on 28 metals, its plasma frequencies missed the measured ones by 13% in the median and were mostly too high, most of all in the magnets Fe and FeSn, at 1.7 and 2.6 times the measured."}, "notes": ["BoltzTraP2 interpolated the bands from 175 irreducible k-points. The sums over the Fermi surface are at 300 K, without spin–orbit coupling. The plasma frequency is Drude's, unscreened. All electrons are taken to have one mean free path λ, which isn't calculated. Correlations that make electrons heavier are left out.", "These are the figures of the magnetic order that is given, and can change much with that order."], "caution": "The crystal's structure or ground state is in some doubt; see the notes after the results.", "values": {"plasma_frequency_eV": 3.45, "rms_fermi_velocity_1e5_m_per_s": 4.26, "resistivity_times_mean_free_path_1e-16_ohm_m2": 19.1, "lowest_plasma_frequency_eV": 2.49, "highest_plasma_frequency_eV": 3.84, "resistivity_times_mean_free_path_along_best_axis_1e-16_ohm_m2": 15.2, "resistivity_times_mean_free_path_along_worst_axis_1e-16_ohm_m2": 40.2, "spin_polarisation_of_current_percent": -19}, "structure": {"cell": {"a": 3.822, "c": 7.874}, "sites": [["Ca", "1a", 0, 0, 0], ["La", "1a", 0, 0, 0.463], ["Mg", "1b", 0.5, 0.5, 0.7342], ["Ag", "1b", 0.5, 0.5, 0.224]], "relaxed_in": "r²SCAN", "starting_structure": "a calculated one from the Alexandria database"}, "ground_state": {"method": "r²SCAN", "program": "dft", "energy_above_hull_meV_per_atom": 38, "magnetic_order": "ferromagnetic", "kind_of_order_is_decided_in_this_method": false}, "notes_on_the_results": {"notes": ["The plasma frequency is 3.84 eV in the ab plane and 2.49 along c, with a root mean square of 3.45.", "The resistivity times λ is 15.2 × 10⁻¹⁶ Ω m² in the ab plane and 40.2 along c, with a harmonic mean of 19.1.", "The mean plasma frequency is 2.19 eV for the majority spin and 2.66 eV for the minority spin, which add in squares. In these sums the two spins have 0.41 and 0.31 states per eV and atom, with root-mean-square velocities of 3.57 and 5.04 × 10⁵ m/s. With one relaxation time, the current's spin polarisation is 19%, in favour of the minority spin.", "The remaining notes are on the crystal's structure and ground state.", "The magnetic order is undecided, since a rougher run with opposed spins, which are slight within the atomic spheres, ended near or below parallel spins and wasn't followed up. DFT often gives a metal weak moments that the real one lacks, so this one's may not be real."]}, "run_times": {"this_property": ["r²SCAN single point with band energies, 3 runs (4 atoms, 1,728 k-points, spin-polarised): from 21 s (bands at 72 k-points) to 34 s (bands at 320 k-points) on 16 vCPUs (AMD EPYC), summing to 80 s.", "BoltzTraP2, band interpolation and Boltzmann transport, 2 runs (4 atoms, 8 bands): 9 s (72 irreducible k-points) and 9 s (175 irreducible k-points) on 4 vCPUs (AMD EPYC).", "Together these used 23 vCPU-minutes."]}}